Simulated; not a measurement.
{"formula": "Na2CeInS4", "space_group": "P2/m", "property": "relaxed structure and formation energy", "method": {"name": "r²SCAN", "program": "dft", "known_error": "On compounds other than oxides and halides in our tests, it missed measured formation enthalpies by 0.06 eV per atom and volumes by 1.6% on average. Its competing phases and elements may have used any of our builds. Put on one zero, their energies agreed within 0.13 meV per atom in nine of ten, but about one magnetic run in fifty ended in another state."}, "notes": ["A learned potential took the relaxation's first steps, and DFT finished it. No distortion of lower symmetry was looked for, except any that an order of spins or orbitals brings, so the crystal may be unstable against one.", "The hull is built from a list of measured and predicted phases of these elements, in the same method. Most of those were relaxed by a learned potential and then loosely by DFT, which in a few left the potential's cell as it was.", "A label such as Na1 counts that element's sites, in the structure's order.", "The formation energy is relative to bcc Na, fcc Ce, tetragonal In and orthorhombic S₈.", "Our list of phases has no other structure of this formula, so none was compared.", "r²SCAN leaves the 4f electron of trivalent Ce at the Fermi level, which can make an insulator a metal. A partly filled 4f shell has several states in r²SCAN, and a calculation can end in one that is up to 0.1 eV per atom above the lowest.", "r²SCAN can give a metal moments that are too large, or that the real one lacks, and can choose the wrong order.", "The moment on Ce is the spin alone, without the orbital moment, which opposes the spin and is usually larger."], "caution": "Some of these results are doubtful; see the notes after them.", "structure": {"cell": {"a": 6.883, "b": 3.992, "c": 7.085, "beta": 109.22}, "sites": [["Na", "1a", 0, 0, 0], ["Na", "1e", 0.5, 0.5, 0], ["Ce", "1f", 0, 0.5, 0.5], ["In", "1g", 0.5, 0, 0.5], ["S", "2m", 0.2574, 0, 0.7354], ["S", "2n", 0.2756, 0.5, 0.2752]], "relaxed_in": "r²SCAN", "before_relaxation": {"source": "a calculated one from the Alexandria database", "space_group": "P2/m", "cell": {"a": 6.932, "b": 4.009, "c": 7.105, "beta": 109.19}, "sites": [["Na", "1a", 0, 0, 0], ["Na", "1e", 0.5, 0.5, 0], ["Ce", "1f", 0, 0.5, 0.5], ["In", "1g", 0.5, 0, 0.5], ["S", "2m", 0.2491, 0, 0.7328], ["S", "2n", 0.2685, 0.5, 0.2759]]}}, "values": {"formation_energy_eV_per_atom": -1.554, "energy_above_hull_meV_per_atom": 46, "cohesive_energy_eV_per_atom": 4.1, "band_gap_eV": 0.0, "states_at_fermi_level_per_eV_per_atom": 0.25, "unenhanced_sommerfeld_coefficient_mJ_per_K2_per_mol_of_atoms": 0.59, "density_g_per_cm3": 3.88, "volume_Å3_per_atom": 22.98, "magnetic_order": "ferromagnetic", "kind_of_order_is_decided_in_this_method": false, "net_moment_μB_per_formula_unit": 0.98, "dimensions_of_bonding": 3, "is_polar": false, "nearest_neighbours_Å": {"In–S": 2.7, "Ce–S": 2.82, "Na–S": 2.86}, "neighbours": {"Na1": "6 S (2 at 2.97 and 4 at 2.99 Å) [NaS₆ octahedron, angles 84 to 96°]", "Na2": "6 S (2 at 2.86 and 4 at 2.87 Å) [NaS₆ octahedron, angles 83 to 97°]", "Ce": "6 S (4 at 2.82 and 2 at 2.85 Å) [CeS₆ octahedron, angles 86 to 94°]", "In": "6 S (4 at 2.70 and 2 at 2.72 Å) [InS₆ octahedron, angles 85 to 95°]", "S1": "1 In at 2.72 Å, 2 Ce at 2.82 Å and 3 Na (2 at 2.87 and 1 at 2.97 Å)", "S2": "2 In at 2.70 Å, 1 Ce at 2.85 Å and 3 Na (1 at 2.86 and 2 at 2.99 Å)"}, "shortest_distances_of_other_pairs_Å": {"Na–Na": 3.98, "Ce–In": 3.98, "Ce–Ce": 3.99, "In–In": 3.99}, "lowest_mixture_of_other_formulas": [{"formula": "NaCeS2", "space_group": "R-3m", "share_of_atoms": 0.5, "formation_energy_eV_per_atom": -2.094, "structure_is_from": "the Materials Project"}, {"formula": "NaInS2", "space_group": "R-3m", "share_of_atoms": 0.5, "formation_energy_eV_per_atom": -1.107, "structure_is_from": "the Materials Project"}], "energy_above_that_mixture_meV_per_atom": 46}, "notes_on_the_results": {"notes": ["The states at the Fermi level are averaged over about 0.1 eV. Its bands overlap so little that this average may be what gives it most of them, so they and the Sommerfeld coefficient are only rough.", "Through its 6 S, Na1 shares edges with 6 Na, 4 Ce and 2 In, and corners with 6 In. Through its 6 S, Na2 shares edges with 6 Na, 2 Ce and 4 In, and corners with 6 Ce. Through its 6 S, Ce shares edges with 6 Na, 2 Ce and 4 In, and corners with 6 Na. Through its 6 S, In shares edges with 6 Na, 4 Ce and 2 In, and corners with 6 Na.", "The magnetic order is undecided, since the lowest states are too close to rank with confidence.", "It has no gap, as the valence and conduction bands overlap, by at least 0.19 eV."]}, "run_times": {"relaxation_and_ground_state": ["The learned potential PET-MAD, first guess at the structure, which DFT may not use (8 atoms): 11 s on 4 vCPUs (AMD EPYC).", "r²SCAN single point (8 atoms, 54 k-points, spin-polarised): 47 s on 4 vCPUs (Intel Xeon).", "r²SCAN single point, 20 runs (spin-polarised): from 14 s (16 atoms, 120 k-points, light settings) to 3.0 min (32 atoms, 160 k-points) on 16 vCPUs, summing to 16 min.", "r²SCAN relaxation (8 atoms, 224 k-points, spin-polarised, 7 steps): 2.0 min on 16 vCPUs (Intel Xeon).", "r²SCAN single point (8 atoms, 240 k-points, light settings): 17 s on 4 vCPUs (Intel Xeon).", "r²SCAN single point with band energies, 2 runs (8 atoms, 640 k-points, spin-polarised): 70 s (bands at 16 k-points) and 1.7 min (bands at 326 k-points) on 16 vCPUs (Intel Xeon).", "Together these used 5.6 vCPU-hours."]}}